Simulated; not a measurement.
{"formula": "Ba5P2", "space_group": "C2/c", "property": "Bader charges", "method": {"name": "r²SCAN+rVV10, with Bader's analysis of the density", "program": "our DFT code", "known_error": "In our tests on over 100 crystals, our DFT code's and VASP's mean charges of an element differed by 0.01 e in the median, and by about 0.3 e at most, in perchlorates, where our DFT code's match a calculation with all the electrons."}, "notes": ["Sites are numbered by element in the order of the structure's list, and are given only where an element's atoms differ by 0.05 e or more.", "A Bader charge is not an oxidation state: in a salt it's usually smaller, and in an alloy it also counts how the atoms share the space.", "Our own script averages the atoms' charges, and gives any maximum of the density on a bond between two like atoms of a non-metal or metalloid to those atoms.", "Electrons between the atoms, as in an electride, count as an atom's unless the density has a maximum there."], "caution": "The crystal's structure or ground state is in some doubt; see the notes after the results.", "structure": {"cell": {"a": 17.63, "b": 7.455, "c": 8.566, "beta": 97.42}, "sites": [["Ba", "4e", 0, 0.0824, 0.25], ["Ba", "8f", 0.0879, 0.3966, 0.9225], ["Ba", "8f", 0.2182, 0.0776, 0.3307], ["P", "8f", 0.1061, 0.1965, 0.59]], "relaxed_in": "r²SCAN+rVV10", "starting_structure": "a calculated one from the Alexandria database"}, "values": {"mean_charges_e": {"Ba": 0.79, "P": -1.94}, "charges_of_unlike_sites_e": {"Ba1": 1.08, "Ba2": 0.78, "Ba3": 0.66}, "mean_basin_volumes_Å3": {"Ba": 38.9, "P": 41.5}, "electrons_outside_the_atoms_per_formula_unit": 0.07}, "ground_state": {"method": "r²SCAN+rVV10", "program": "our DFT code", "energy_above_hull_meV_per_atom": 35, "magnetic_order": "ferromagnetic", "kind_of_order_is_decided_in_this_method": false}, "notes_on_the_results": {"notes": ["The density has maxima away from the nuclei, whose 0.07 electrons per formula unit belong to no atom.", "The remaining notes are on the crystal's structure and ground state.", "The crystal's strongest bonds, judged by their lengths, formed layers before its relaxation, and now form a three-dimensional network.", "DFT often gives a metal weak moments that the real one lacks, so this one's may not be real."]}, "run_times": {"this_property": ["Our DFT code, r²SCAN+rVV10 single point with Bader charges (14 atoms, 162 k-points, spin-polarised): 1.8 min on 16 vCPUs (AMD EPYC)."]}}